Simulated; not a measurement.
{"formula": "Tl2Cd2(SO4)3", "space_group": "P2_13", "property": "the elastic constants, and the bulk, shear and Young's moduli", "method": {"name": "small strains, starting from the crystal as relaxed in PBEsol", "program": "our DFT code", "run_in": "PBEsol", "as_run": ["Our DFT code strained the relaxed crystal, in PBEsol."], "in_general": "The cell is strained slightly along each independent direction, its atoms are relaxed, and the elastic constants are read from the stresses, in the ground state's own method and magnetic order. The moduli are Hill's means for a dense polycrystal at 0 K. They say how a perfect crystal gives at first, and nothing of when it yields or breaks. Our DFT code, VASP or ABINIT gives the forces and stresses, and our own scripts fit the constants to them. Outside our DFT code they also relax the atoms, and they correct VASP's stress for its cutoff."}, "notes": ["Our DFT code strained the relaxed crystal, in PBEsol."], "caution": "Some of these results are doubtful; see the notes after them.", "structure": {"cell": {"a": 10.394}, "sites": [["Tl", "4a", 0.0519, 0.0519, 0.0519], ["Tl", "4a", 0.8159, 0.8159, 0.8159], ["Cd", "4a", 0.3293, 0.3293, 0.3293], ["Cd", "4a", 0.5853, 0.5853, 0.5853], ["S", "12b", 0.013, 0.2266, 0.375], ["O", "12b", -0.0033, 0.5933, 0.1788], ["O", "12b", 0.0131, 0.0748, 0.7413], ["O", "12b", 0.0268, 0.8201, 0.2248], ["O", "12b", 0.0815, 0.8528, 0.7526]], "relaxed_in": "PBEsol", "starting_structure": "a measured one from the Crystallography Open Database"}, "values": {"bulk_modulus_in_GPa": null, "shear_modulus_in_GPa": null, "Young's_modulus_in_GPa": null}, "notes_on_the_results": {"notes": ["Stiffness: a strain of about 1% moves atoms by up to 0.60 Å, and that cell ends about 2 meV per atom below the relaxed crystal. So the crystal is unstable, or only a small barrier keeps it from a lower structure, and there are no reliable elastic constants. Atoms of the site O3 move furthest, one of them roughly along [10−2], under the strain ε₂ = −1%, ε₅ = +1.5%.", "A linear fit to the stresses all the same gives, in GPa, C₁₁ = 68.0, C₁₂ = 32.3, C₄₄ = 16.1 (atoms relaxed under strains of about 1%). Hill's mean of those gives a bulk modulus of 44.2 GPa and a shear modulus of 16.8 GPa. These numbers may be far off, and don't count as results.", "That fit includes the lower structure's stress, so its numbers aren't this crystal's."]}, "run_times": {"this_calculation": ["Our DFT code, PBEsol relaxation in a fixed cell for the elastic constants (76 atoms, 3×3×3 k-mesh, 26 steps): 25 min on 16 vCPUs (AMD EPYC).", "Our DFT code, PBEsol relaxation in a fixed cell for the elastic constants, unconverged (76 atoms, 3×3×3 k-mesh, 30 steps): 31 min on 16 vCPUs (AMD EPYC).", "Our DFT code, PBEsol single point for the elastic constants (76 atoms, 3×3×3 k-mesh): 83 s on 16 vCPUs (Intel Xeon).", "Together these used 15 vCPU-hours."]}}